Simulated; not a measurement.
{"fragment": "Hf(NH3)I3", "formula": "HfH3NI3", "face": "HfN(100)", "about": "Part of a network of reactions for the thermal atomic layer deposition of HfN on itself. The slab was cut from the crystal at rev-vdW-DF2's lattice (a = 4.529 Å), and is 6.9 Å thick, with its lowest 50% of atoms held and Hf and N outermost. In rev-vdW-DF2 it had the lowest surface energy of 6 endings with the film's own formula, of 6 low-index faces that aren't polar, each in its smallest cell. In rev-vdW-DF2's tests of this slab with Cl, CO and an adatom, a finer k-mesh than the energies' moved an energy of adsorption by up to 0.02 eV (1.1%), a wider cell (where the site was the same) by 0.01 eV (0.6%), and more held layers by 0.07 eV (3.0%), where the percentages are of those energies' mean size. Its low work function can bring the program's warning of density in the vacuum, but 7.5 Å more vacuum moved the energies of NH₃, NH₂ and Br by at most 0.001 eV (0.1% of their binding). Vibrations are taken on a rigid slab, so by the reduced mass the stretch of a bond to one of its N, other than H's, can be a quarter or more too low.", "method": "Plane-wave PAW DFT. rev-vdW-DF2 made the structures and vibrations, from starts that learned potentials proposed, and r²SCAN+rVV10, optB88-vdW and RPBE are single points on those structures. optB88-vdW is close kin to rev-vdW-DF2, so their agreement shows little, and RPBE has no dispersion, so it binds large fragments too weakly. A star marks what is adsorbed. Each fragment is alone in its cell on a clean face, where a film that grows is crowded and rough. Energies are electronic, with no zero-point energy unless they say so. The slab is Hf40N40, with its lowest 40 atoms held, in a cell of 1.03 nm² by 25 Å, with a dipole correction. Its k-mesh is 2×2 shifted for structures and 3×3 for energies, which are extrapolated from a Gaussian smearing of 0.2 eV. Each energy had a search for lower electronic states. rev-vdW-DF2's also tested for a magnet, and the other methods have spin only where it found one. Free molecules and solids were relaxed in rev-vdW-DF2 too, in cells and meshes of their own, and each method has one cutoff for them and the slab. Atoms count as bonded within 1.22 times the sum of their covalent radii plus 0.1 Å, and hollows of different stacking aren't told apart. Wavenumbers are with the slab held still, so by the reduced mass the stretch of a bond to one of its atoms is too low, by up to about half where that atom is much the lighter.", "search": "The learned potential PET-MAD relaxed 112 starts, which were made by docking it at random sites. It then tried 96 changes to the lowest. Another learned potential relaxed 144 more starts. DFT relaxed 3 of the proposed structures.", "known_errors": ["Against 9 binding energies of H, O and small molecules on Ru, Rh and Ir, derived from measurements, the mean absolute error was 0.33 eV (29% of the mean size) in rev-vdW-DF2, 0.49 (43%) in r²SCAN+rVV10, 0.33 (29%) in optB88-vdW and 0.29 (25%) in RPBE. In rev-vdW-DF2, all of them were too strong. RPBE's error is mostly that of NH₃ and two alkanes, which it binds too weakly or not at all. In rev-vdW-DF2, 7 differences between them of over 0.2 eV (0.61 on average) were 25% off, and 100% had the right sign. So rev-vdW-DF2 missed our pass mark (0.2 eV and 25%, with differences under 50% off and 85% right in sign). Trends between faces are barely tested. No measured case had a halogen, a precursor or a large ligand, or was on Mo or a compound.", "In all 26 whole reactions that were checked against tabulated enthalpies (of metal halides, carbonyls and RuO₄), all four methods put the way from the gaseous precursor to the film too far uphill, by a mean 1.6 to 1.9 eV a molecule (47% to 57% of the mean size). Their spread doesn't show this error, and how it's shared among the steps is unknown.", "A random 75 early fragments were searched again, about three times as hard and from another seed. In rev-vdW-DF2 that found a state over 0.1 eV lower (3% of a mean formation energy) in 6 of them, by at most 0.8 eV. The larger ones among them had had about 50 to 65 starts on PET-MAD, where later ones have 112."], "first_starts_that_became_something_else_on_PET-MAD": {"Hf(NH3)I2* + I*": 5}, "formation_energy_eV": {"reaction": "Hf(solid) + 3 HI(g) + NH3(g) → Hf(NH3)I3* + 1.5 H2(g)", "rev-vdW-DF2": -7.77, "r²SCAN+rVV10": -8.67, "optB88-vdW": -8.15, "RPBE": -5.85, "range": "2.82 eV, 37% of their mean size (0.90 eV without RPBE)", "signs": "agree"}, "in_rev-vdW-DF2": {"bonded": "Hf to 4 Hf and 1 N; I to 1 Hf (×3)", "bonds_to_the_slab_Å": {"Hf1–N(s)": [2.18], "Hf1–Hf(s)": [3.06, 3.21, 3.21, 3.35], "I2–Hf(s)": [2.97], "I3–Hf(s)": [2.96], "I4–Hf(s)": [2.97]}, "own_bonds_Å": {"Hf1–I2": 2.91, "Hf1–I3": 2.98, "Hf1–I4": 2.91, "Hf1–N5": 2.37, "N5–H6": 1.02, "N5–H7": 1.02, "N5–H8": 1.03}, "bader_charge_e": -0.49, "bader_charges_e": {"Hf1": 1.4, "I2": -0.63, "I3": -0.64, "I4": -0.63, "N5": -1.11, "H6": 0.38, "H7": 0.38, "H8": 0.36}, "work_function_eV": {"clean": 2.87, "with_it": 2.95}, "d_band_centre_of_the_bonded_atoms_when_clean_eV": 1.44, "largest_move_of_a_slab_atom_Å": 0.15, "wavenumbers_cm-1": "27 35 41 58 60 72 85 89 92 106 111 124 136 141 180 318 534 573 1180 1570 1579 3291 3402 3434", "poses_and_their_eV_above_it_on_the_structures_mesh": [["Hf to 4 Hf and 1 N; I to 1 Hf (×3)", 0.0], ["Hf to 4 Hf and 1 N; I to 1 Hf (×3); N to 1 Hf", 0.2]], "structure_Å": "Hf1 0.00 0.00 2.21; I2 1.28 2.52 2.90; I3 2.60 -1.28 2.92; I4 -1.23 -2.55 2.90; N5 -1.35 0.66 4.04; H6 -2.26 0.20 3.97; H7 -1.51 1.67 4.00; H8 -0.95 0.44 4.96; Hf(s) -0.85 -2.14 -0.02; Hf(s) 1.20 1.97 -0.02; Hf(s) -1.89 0.95 0.00; Hf(s) 2.24 -1.12 -0.02; N(s) 0.20 -0.09 0.04"}, "run_times": ["a search for a fragment's poses with the learned potential PET-MAD (88 atoms): 692 s on 16 vCPUs (AMD EPYC).", "relaxations with a learned potential, and not DFT (88 atoms): 22 s on one shared H100.", "rev-vdW-DF2 relaxation of a slab, 4 runs (80 to 88 atoms): 41 to 838 s each on 16 vCPUs (AMD EPYC, Intel Xeon).", "rev-vdW-DF2 single point on a slab, with a search for lower electronic states, 3 runs (80 to 88 atoms): 50 to 967 s each on 16 vCPUs (AMD EPYC, Intel Xeon).", "r²SCAN+rVV10 single point on a slab, with a search for lower electronic states, 2 runs (80 to 88 atoms): 185 to 452 s each on 16 vCPUs (AMD EPYC, Intel Xeon).", "optB88-vdW single point on a slab, with a search for lower electronic states, 2 runs (80 to 88 atoms): 68 to 516 s each on 16 vCPUs (AMD EPYC, Intel Xeon).", "RPBE single point on a slab, with a search for lower electronic states, 2 runs (80 to 88 atoms): 60 to 92 s each on 16 vCPUs (AMD EPYC).", "rev-vdW-DF2 force constants of an adsorbate by finite differences in the DFT code, 2 runs (88 atoms): 914 to 996 s each on 16 vCPUs (AMD EPYC, Intel Xeon)."]}